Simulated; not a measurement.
{"formula": "NdZn11", "space_group": "I4_1/amd", "property": "relaxed structure and formation energy", "method": {"name": "r²SCAN", "program": "our DFT code", "known_error": "On compounds of trivalent lanthanides with 4f in the core in our tests, it missed measured volumes by 1.5% and five formation enthalpies by 0.1 eV per atom on average. Its competing phases and elements may have used any of our builds. Put on one zero, their energies agreed within 0.13 meV per atom in nine of ten, but about one magnetic run in fifty ended in another state."}, "notes": ["A learned potential took the relaxation's first steps, and DFT finished it. No distortion of lower symmetry was looked for, except any that an order of spins or orbitals brings, so the crystal may be unstable against one.", "The hull is built from a list of measured and predicted phases of these elements, in the same method. Most of those were relaxed by a learned potential and then loosely by DFT, which in a few left the potential's cell as it was.", "The states at the Fermi level are averaged over about 0.1 eV.", "A label such as Zn1 counts that element's sites, in the structure's order.", "The formation energy is relative to double hcp Nd and hcp Zn.", "Nd is calculated as trivalent, with its 4f electrons held in the core, so their moment and levels are left out. Its PAW file is pslibrary's, regenerated with an added f projector that was set by agreement with VASP.", "Holding 4f in the core leaves false steps in formation energy from one lanthanide to the next. The energy above the hull mostly cancels these steps. A frozen 4f shell overstates the lanthanides' contraction."], "caution": "Some of these results are doubtful; see the notes after them.", "structure": {"origin_choice": 2, "cell": {"a": 10.49, "c": 6.749}, "sites": [["Nd", "4a", 0, 0.75, 0.125], ["Zn", "4b", 0, 0.25, 0.375], ["Zn", "8d", 0, 0, 0.5], ["Zn", "32i", 0.1223, 0.0441, 0.1787]], "relaxed_in": "r²SCAN", "before_relaxation": {"source": "a measured one from the Crystallography Open Database", "space_group": "I4_1/amd", "origin_choice": 2, "cell": {"a": 10.64, "c": 6.812}, "sites": [["Nd", "4a", 0, 0.75, 0.125], ["Zn", "4b", 0, 0.25, 0.375], ["Zn", "8d", 0, 0, 0.5], ["Zn", "32i", 0.123, 0.045, 0.183]]}}, "values": {"formation_energy_eV_per_atom": -0.259, "energy_above_hull_meV_per_atom": 0, "band_gap_eV": 0.0, "states_at_fermi_level_per_eV_per_atom": 0.22, "unenhanced_sommerfeld_coefficient_mJ_per_K2_per_mol_of_atoms": 0.52, "density_g_per_cm3": 7.72, "volume_Å3_per_atom": 15.47, "magnetic_order_without_4f_moments": "none", "dimensions_of_bonding": 3, "is_polar": false, "nearest_neighbours_Å": {"Zn–Zn": 2.56, "Nd–Zn": 3.24}, "neighbours": {"Nd": "22 Zn at 3.24 to 3.64 Å", "Zn1": "12 Zn (4 at 2.75 and 8 at 2.84 Å) and 2 Nd at 3.37 Å", "Zn2": "10 Zn (4 at 2.56, 4 at 2.59 and 2 at 2.75 Å) and 2 Nd at 3.64 Å", "Zn3": "10 Zn at 2.56 to 2.93 Å and 2 Nd at 3.24 and 3.36 Å"}, "lowest_mixture_of_other_formulas": [{"formula": "NdZn13", "space_group": "Fm-3c", "share_of_atoms": 0.648, "formation_energy_eV_per_atom": -0.228, "structure_is_by_analogy": true}, {"formula": "Nd2Zn17", "space_group": "R-3m", "share_of_atoms": 0.352, "formation_energy_eV_per_atom": -0.302, "structure_is_from": "the Materials Project"}], "energy_above_that_mixture_meV_per_atom": -5}, "measured": ["Measured at an unlisted temperature: a = 10.640 Å and c = 6.812 Å (Izvestiya Akademii Nauk SSSR, Neorganicheskie Materialy 1, 1547, 1965; COD 1522337). The relaxed volume is 3.7% smaller. In the measured cell, the relaxed fractional coordinates put every atom within 0.04 Å of its measured place.", "Measured: volume 16.07 Å³/atom (diffraction)."], "notes_on_the_results": {"notes": ["Learned potentials relaxed some other structures of this formula and put them higher, and DFT didn't calculate them, so one may still be lower. The nearest is in space group Pm-3m, and is estimated to lie about 25 meV per atom higher.", "The relaxed crystal is itself among the listed phases, one from the Materials Project, and the Materials Project or the COD lists a sample in its space group.", "No lower state came from starting with parallel spins."]}, "run_times": {"relaxation_and_ground_state": ["The learned potential PET-OMat, first guess at the structure, which DFT may not use (24 atoms): 10 s on 4 vCPUs (AMD EPYC).", "Our DFT code, r²SCAN single point, 2 runs (24 atoms): 17 s (96 k-points, light settings) and 26 s (32 k-points, spin-polarised) on 4 vCPUs (AMD EPYC).", "Our DFT code, r²SCAN single point, 3 runs (24 atoms): from 12 s (96 k-points, spin-polarised, light settings) to 17 s (256 k-points) on 16 vCPUs (AMD EPYC), summing to 42 s.", "Our DFT code, r²SCAN relaxation (24 atoms, 96 k-points, 5 steps): 15 s on 16 vCPUs (AMD EPYC).", "Our DFT code, r²SCAN single point with band energies (24 atoms, 160 k-points, bands at 81 k-points): 24 s on 16 vCPUs (AMD EPYC).", "Together these used 25 vCPU-minutes."]}}